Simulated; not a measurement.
{"series": "A free film of monoclinic (P2₁/c) ZrO2 with (111) faces, 5 layers of cations thick, at its crystal's own lattice, with n × (NH3 taken up) on each face of the cell", "what_changes": "the number n", "about": "These values are gathered from the members' own records, and the series may have further members that aren't given here. A pair of members is compared in the methods that have both. The methods disagree on it if two put it in opposite orders, each by more than any stated margin, and it's otherwise too close to tell if one is within that margin. Signs are counted likewise. A percentage is null where the mean size is within the margin. Agreement between methods doesn't show that they're right.", "quantities": [{"quantity": "the mean surface energy of its two faces, against free NH3 at 0 K, in J/m²", "methods_and_checks": ["Single points, in VASP unless another code is named, on r²SCAN+rVV10 structures that the learned potential PET-MAD searched, at 0 K with static nuclei. One-shot HSE06 is HSE06's energy and levels on r²SCAN+rVV10's orbitals, without self-consistency. r²SCAN+rVV10's adsorption energies of water, with no vibrations, against 10 heats measured on oxides' powders: 39% off on average (our mark is 25%), and 10 are too large in size; the changes between them are 59% off (mark 50%), and 26 of 33 go the right way. This missed our marks. r²SCAN+rVV10's adsorption energies of water and ammonia, with no vibrations, against 6 from thermal desorption off single faces of TiO2 and MgO: 24% off on average (our mark is 25%), and 5 are too large in size; the changes between them are 40% off (mark 50%), and 6 of 6 go the right way. This met our marks. r²SCAN+rVV10's surface energies with water, against 7 measured on powders: 62% off on average (our mark is 25%), and 0 are too large in size; the changes between them are 92% off (mark 50%), and 13 of 17 go the right way. This missed our marks. A search with twice the effort, from another seed, found a lower form, by over 0.02 J/m², in 3 of 34 films with an ending or moved ions that keep their phase. The largest gain was 0.09 J/m², or 8% of their mean surface energy. The records give the forms so found, but a film with no such start may have missed as much."], "members": [{"member": "n = 1", "r²SCAN+rVV10": 1.065, "r²SCAN": 0.892, "PBEsol": 0.828, "LDA": 0.947, "one-shot HSE06": 0.84}, {"member": "n = 3", "r²SCAN+rVV10": 0.46, "r²SCAN": 0.402, "PBEsol": 0.315, "LDA": 0.185, "one-shot HSE06": 0.454}], "agreement": {"margin": 0.02, "all methods": {"on_each_member's_sign": {"agree": 2, "disagree": 0}, "on_each_pair's_order": {"agree": 1, "disagree": 0}}, "r²SCAN against r²SCAN+rVV10": {"on_each_member's_sign": {"agree": 2, "disagree": 0}, "on_each_pair's_order": {"agree": 1, "disagree": 0}, "mean_difference": -0.115, "mean_absolute_difference_as_percent_of_the_mean_size": 15.1, "mean_absolute_difference_in_changes_between_members_as_percent_of_their_mean_size": 19.0}, "PBEsol against r²SCAN+rVV10": {"on_each_member's_sign": {"agree": 2, "disagree": 0}, "on_each_pair's_order": {"agree": 1, "disagree": 0}, "mean_difference": -0.191, "mean_absolute_difference_as_percent_of_the_mean_size": 25.0, "mean_absolute_difference_in_changes_between_members_as_percent_of_their_mean_size": 15.2}, "LDA against r²SCAN+rVV10": {"on_each_member's_sign": {"agree": 2, "disagree": 0}, "on_each_pair's_order": {"agree": 1, "disagree": 0}, "mean_difference": -0.197, "mean_absolute_difference_as_percent_of_the_mean_size": 25.8, "mean_absolute_difference_in_changes_between_members_as_percent_of_their_mean_size": 26.0}, "one-shot HSE06 against r²SCAN+rVV10": {"on_each_member's_sign": {"agree": 2, "disagree": 0}, "on_each_pair's_order": {"agree": 1, "disagree": 0}, "mean_difference": -0.115, "mean_absolute_difference_as_percent_of_the_mean_size": 15.1, "mean_absolute_difference_in_changes_between_members_as_percent_of_their_mean_size": 36.2}}}, {"quantity": "the film's energy over the compound's usual crystal, against free NH3 at 0 K, in meV per cation", "methods_and_checks": ["Single points, in VASP unless another code is named, on r²SCAN+rVV10 structures that the learned potential PET-MAD searched, at 0 K with static nuclei. One-shot HSE06 is HSE06's energy and levels on r²SCAN+rVV10's orbitals, without self-consistency. r²SCAN+rVV10's adsorption energies of water, with no vibrations, against 10 heats measured on oxides' powders: 39% off on average (our mark is 25%), and 10 are too large in size; the changes between them are 59% off (mark 50%), and 26 of 33 go the right way. This missed our marks. r²SCAN+rVV10's adsorption energies of water and ammonia, with no vibrations, against 6 from thermal desorption off single faces of TiO2 and MgO: 24% off on average (our mark is 25%), and 5 are too large in size; the changes between them are 40% off (mark 50%), and 6 of 6 go the right way. This met our marks. r²SCAN+rVV10's surface energies with water, against 7 measured on powders: 62% off on average (our mark is 25%), and 0 are too large in size; the changes between them are 92% off (mark 50%), and 13 of 17 go the right way. This missed our marks. A search with twice the effort, from another seed, found a lower form, by over 0.02 J/m², in 3 of 34 films with an ending or moved ions that keep their phase. The largest gain was 0.09 J/m², or 8% of their mean surface energy. The records give the forms so found, but a film with no such start may have missed as much."], "members": [{"member": "n = 1", "r²SCAN+rVV10": 328.4, "r²SCAN": 275.2, "PBEsol": 255.2, "LDA": 292.0, "one-shot HSE06": 259.1}, {"member": "n = 3", "r²SCAN+rVV10": 141.9, "r²SCAN": 124.0, "PBEsol": 97.1, "LDA": 57.0, "one-shot HSE06": 140.1}], "agreement": {"margin": 3.0, "all methods": {"on_each_member's_sign": {"agree": 2, "disagree": 0}, "on_each_pair's_order": {"agree": 1, "disagree": 0}}, "r²SCAN against r²SCAN+rVV10": {"on_each_member's_sign": {"agree": 2, "disagree": 0}, "on_each_pair's_order": {"agree": 1, "disagree": 0}, "mean_difference": -35.5, "mean_absolute_difference_as_percent_of_the_mean_size": 15.1, "mean_absolute_difference_in_changes_between_members_as_percent_of_their_mean_size": 18.9}, "PBEsol against r²SCAN+rVV10": {"on_each_member's_sign": {"agree": 2, "disagree": 0}, "on_each_pair's_order": {"agree": 1, "disagree": 0}, "mean_difference": -59.0, "mean_absolute_difference_as_percent_of_the_mean_size": 25.1, "mean_absolute_difference_in_changes_between_members_as_percent_of_their_mean_size": 15.2}, "LDA against r²SCAN+rVV10": {"on_each_member's_sign": {"agree": 2, "disagree": 0}, "on_each_pair's_order": {"agree": 1, "disagree": 0}, "mean_difference": -60.6, "mean_absolute_difference_as_percent_of_the_mean_size": 25.8, "mean_absolute_difference_in_changes_between_members_as_percent_of_their_mean_size": 26.0}, "one-shot HSE06 against r²SCAN+rVV10": {"on_each_member's_sign": {"agree": 2, "disagree": 0}, "on_each_pair's_order": {"agree": 1, "disagree": 0}, "mean_difference": -35.5, "mean_absolute_difference_as_percent_of_the_mean_size": 15.1, "mean_absolute_difference_in_changes_between_members_as_percent_of_their_mean_size": 36.2}}}, {"quantity": "the film's gap, in eV", "methods_and_checks": ["Single points, in VASP unless another code is named, on r²SCAN+rVV10 structures that the learned potential PET-MAD searched, at 0 K with static nuclei. One-shot HSE06 is HSE06's energy and levels on r²SCAN+rVV10's orbitals, without self-consistency. The crystals' ionisation energies in HSE06, one-shot or self-consistent, against 9 from photoemission on oxides and GaN: 7% off on average (our mark is 10%), and 3 are too large in size; the changes between them are 71% off (mark 50%), and 24 of 27 go the right way. This missed our marks. A search with twice the effort, from another seed, found a lower form, by over 0.02 J/m², in 3 of 34 films with an ending or moved ions that keep their phase. The largest gain was 0.09 J/m², or 8% of their mean surface energy. The records give the forms so found, but a film with no such start may have missed as much. With hydrogen on the faces, the levels depend on which of several nearly tied arrangements is lowest. In 33 of our first 94 watered films with several forms, those within 0.1 eV of each other differed by over 0.5 eV in the vacuum's step, and by up to 1.9 eV, or 30% of an ionisation energy. One-shot gaps are wider than self-consistent ones by 10% in TiO2, 32% in CeO2, and within 5% of them in our other compounds that had both."], "members": [{"member": "n = 1", "r²SCAN+rVV10": 4.29, "one-shot HSE06": 5.47}, {"member": "n = 3", "r²SCAN+rVV10": 3.89, "one-shot HSE06": 4.57}], "agreement": {"margin": 0.05, "one-shot HSE06 against r²SCAN+rVV10": {"on_each_member's_sign": {"agree": 2, "disagree": 0}, "on_each_pair's_order": {"agree": 1, "disagree": 0}, "mean_difference": 0.93, "mean_absolute_difference_as_percent_of_the_mean_size": 22.7, "mean_absolute_difference_in_changes_between_members_as_percent_of_their_mean_size": 125.0}}}, {"quantity": "the crystal's ionisation energy through the film's faces, as their mean, in eV", "methods_and_checks": ["Single points, in VASP unless another code is named, on r²SCAN+rVV10 structures that the learned potential PET-MAD searched, at 0 K with static nuclei. One-shot HSE06 is HSE06's energy and levels on r²SCAN+rVV10's orbitals, without self-consistency. The crystals' ionisation energies in HSE06, one-shot or self-consistent, against 9 from photoemission on oxides and GaN: 7% off on average (our mark is 10%), and 3 are too large in size; the changes between them are 71% off (mark 50%), and 24 of 27 go the right way. This missed our marks. A search with twice the effort, from another seed, found a lower form, by over 0.02 J/m², in 3 of 34 films with an ending or moved ions that keep their phase. The largest gain was 0.09 J/m², or 8% of their mean surface energy. The records give the forms so found, but a film with no such start may have missed as much. With hydrogen on the faces, the levels depend on which of several nearly tied arrangements is lowest. In 33 of our first 94 watered films with several forms, those within 0.1 eV of each other differed by over 0.5 eV in the vacuum's step, and by up to 1.9 eV, or 30% of an ionisation energy. One-shot gaps are wider than self-consistent ones by 10% in TiO2, 32% in CeO2, and within 5% of them in our other compounds that had both."], "members": [{"member": "n = 1", "r²SCAN+rVV10": 6.06, "one-shot HSE06": 6.79}, {"member": "n = 3", "r²SCAN+rVV10": 4.52, "one-shot HSE06": 5.25}], "agreement": {"margin": 0.05, "one-shot HSE06 against r²SCAN+rVV10": {"on_each_member's_sign": {"agree": 2, "disagree": 0}, "on_each_pair's_order": {"agree": 1, "disagree": 0}, "mean_difference": 0.73, "mean_absolute_difference_as_percent_of_the_mean_size": 13.8, "mean_absolute_difference_in_changes_between_members_as_percent_of_their_mean_size": 0.0}}}, {"quantity": "the energy of the change from the bare film, against free NH3 at 0 K, in eV for each (NH3 taken up)", "methods_and_checks": ["Single points, in VASP unless another code is named, on r²SCAN+rVV10 structures that the learned potential PET-MAD searched, at 0 K with static nuclei. One-shot HSE06 is HSE06's energy and levels on r²SCAN+rVV10's orbitals, without self-consistency. r²SCAN+rVV10's adsorption energies of water, with no vibrations, against 10 heats measured on oxides' powders: 39% off on average (our mark is 25%), and 10 are too large in size; the changes between them are 59% off (mark 50%), and 26 of 33 go the right way. This missed our marks. r²SCAN+rVV10's adsorption energies of water and ammonia, with no vibrations, against 6 from thermal desorption off single faces of TiO2 and MgO: 24% off on average (our mark is 25%), and 5 are too large in size; the changes between them are 40% off (mark 50%), and 6 of 6 go the right way. This met our marks. r²SCAN+rVV10's surface energies with water, against 7 measured on powders: 62% off on average (our mark is 25%), and 0 are too large in size; the changes between them are 92% off (mark 50%), and 13 of 17 go the right way. This missed our marks. A search with twice the effort, from another seed, found a lower form, by over 0.02 J/m², in 3 of 34 films with an ending or moved ions that keep their phase. The largest gain was 0.09 J/m², or 8% of their mean surface energy. The records give the forms so found, but a film with no such start may have missed as much."], "members": [{"member": "n = 1", "r²SCAN+rVV10": -1.539, "r²SCAN": -1.382, "PBEsol": -1.404, "LDA": -1.765, "one-shot HSE06": -1.24}, {"member": "n = 3", "r²SCAN+rVV10": -1.135, "r²SCAN": -0.965, "PBEsol": -0.995, "LDA": -1.372, "one-shot HSE06": -0.81}], "agreement": {"margin": 0.03, "all methods": {"on_each_member's_sign": {"agree": 2, "disagree": 0}, "on_each_pair's_order": {"agree": 1, "disagree": 0}}, "r²SCAN against r²SCAN+rVV10": {"on_each_member's_sign": {"agree": 2, "disagree": 0}, "on_each_pair's_order": {"agree": 1, "disagree": 0}, "mean_difference": 0.164, "mean_absolute_difference_as_percent_of_the_mean_size": 12.2, "mean_absolute_difference_in_changes_between_members_as_percent_of_their_mean_size": 3.2}, "PBEsol against r²SCAN+rVV10": {"on_each_member's_sign": {"agree": 2, "disagree": 0}, "on_each_pair's_order": {"agree": 1, "disagree": 0}, "mean_difference": 0.138, "mean_absolute_difference_as_percent_of_the_mean_size": 10.3, "mean_absolute_difference_in_changes_between_members_as_percent_of_their_mean_size": 1.2}, "LDA against r²SCAN+rVV10": {"on_each_member's_sign": {"agree": 2, "disagree": 0}, "on_each_pair's_order": {"agree": 1, "disagree": 0}, "mean_difference": -0.232, "mean_absolute_difference_as_percent_of_the_mean_size": 17.3, "mean_absolute_difference_in_changes_between_members_as_percent_of_their_mean_size": 2.7}, "one-shot HSE06 against r²SCAN+rVV10": {"on_each_member's_sign": {"agree": 2, "disagree": 0}, "on_each_pair's_order": {"agree": 1, "disagree": 0}, "mean_difference": 0.312, "mean_absolute_difference_as_percent_of_the_mean_size": 23.3, "mean_absolute_difference_in_changes_between_members_as_percent_of_their_mean_size": 6.4}}}, {"quantity": "the mean surface stress, in N/m", "methods_and_checks": ["Single points, in VASP unless another code is named, on r²SCAN+rVV10 structures that the learned potential PET-MAD searched, at 0 K with static nuclei. One-shot HSE06 is HSE06's energy and levels on r²SCAN+rVV10's orbitals, without self-consistency. It hasn't been checked against measurements. A search with twice the effort, from another seed, found a lower form, by over 0.02 J/m², in 3 of 34 films with an ending or moved ions that keep their phase. The largest gain was 0.09 J/m², or 8% of their mean surface energy. The records give the forms so found, but a film with no such start may have missed as much."], "members": [{"member": "n = 1", "r²SCAN+rVV10": 2.86}, {"member": "n = 3", "r²SCAN+rVV10": 1.38}]}]}